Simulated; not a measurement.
{"molecule": "Rh(OAc)2", "what": "How bis(acetato)rhodium ionises, takes up an electron and breaks into ions, in the gas", "formula": "C4H6O4Rh", "ligands": {"OAc": "acetato"}, "about": "Each species is calculated as one molecule in vacuum, in its lowest form found. Molecules are chosen to fill series, and some have never been made.", "series": ["The ions of M(OAc)2, in the gas", "The ions of RhX2, in the gas", "The ions of Rh(OAc)ₙ, in the gas", "Ions by the loss of OAc from M(OAc)2, in the gas", "Ions by the loss of X from RhX2, in the gas", "Ions by the loss of OAc from Rh(OAc)ₙ, in the gas"], "method": {"program": "PySCF 2.15.1, with density fitting. Our own code converges most of its orbitals, by direct minimisation, moves the atoms, and does some of its sums in a faster order.", "structures": "Relaxed in ωB97X-D3(BJ) and def2-TZVP (def2-SVP on C and H past 12 atoms), with core potentials beyond Kr, and with diffuse s and p functions for an anion. Differences of its forces gave the harmonic vibrations. Hirshfeld's charges and spins rest on spherical, spin-restricted Hartree–Fock atoms in their ground configurations, with fractional fillings.", "search": "A neutral's shapes, conformers and spins were searched with the learned potential OrbMol-v2, and then with DFT. Each ion was relaxed in its likely spins, first in def2-SVP, from the neutral's structure, from forms that the potential proposed and, with up to 8 atoms, from stretched and bent ones. It's the lowest form that any start reached, even if its bonds changed. Other isomers weren't searched for, and may lie lower.", "energies": "Differences of single points on those structures, with all electrons and scalar relativity (X2C), in x2c-TZVPPall with diffuse s, p and d functions (on H, x2c-TZVPall with a diffuse s). Each electronic state is the lowest found in ωB97X-D3(BJ), and the other methods start from it. Open shells are unrestricted, and so is a singlet where that was found to lower it. The main method is ωB97M-V, whose VV10 term is added after convergence, and B2GP-PLYP is a double hybrid. Each species has the spin that is lowest in ωB97M-V, unless all three other functionals put another lower. PBE0, and r²SCAN more so, tend to spread a hole or an extra electron too widely, which makes such ions too stable. An anion counts only if it holds its electron, in ωB97M-V and at its own structure, since the energy of one that doesn't depends on the basis.", "shared_terms": "Every method's value includes the same spin–orbit shift, from two-component X2C with Boettger's screening, in a split-valence basis, with 30% exact and 70% non-collinear Slater exchange, whose spin part is scaled where a transition metal's spin would otherwise change. In tests that scaling itself lowered a state by up to 0.14 eV (2% of an ionisation energy), and which states had it isn't recorded. The shift can also miss much of a degenerate level's lowering, which matters most in small radicals of heavy metals. Adiabatic values and thresholds are for 0 K, with the same unscaled zero-point energies. Vertical ones have none. An affinity is positive where the anion lies below the neutral.", "neutrals_whose_search_was_refined_in_PBE0-D3(BJ)_in_dft": ["Rh(OAc)2", "OAc"]}, "checks_against_measurements": ["On 24 measured vertical ionisation energies of transition metals' compounds (d⁰ and d¹⁰ halides and oxides, metallocenes and two carbonyls), ωB97M-V is off by a mean of 0.22 eV (2.3%), which passes the limit of 5% that was set beforehand, as do its trends. It had no case like this one, so this counts as unchecked.", "On 23 measured adiabatic ionisation energies of transition metals' compounds (small oxides, carbonyls, Cp compounds and three monofluorides), ωB97M-V is off by a mean of 0.22 eV (2.9%), which passes the limit of 5% that was set beforehand, as do its trends. It had no case like this one, so this counts as unchecked.", "On 36 measured adiabatic electron affinities of transition metals' compounds (mostly oxides and carbonyls, with only two halides), ωB97M-V is off by a mean of 0.20 eV (9.8%), which passes the limit of 12% that was set beforehand, as do its trends. It had no case like this one, so this counts as unchecked.", "On 14 measured vertical detachment energies (two thirds of them of metal halides' closed-shell anions), ωB97M-V is off by a mean of 0.13 eV (2.7%), but that is too few to judge. It gave no value for 1 more. Its mean signed error is -2.0%, and its largest is 0.22 eV. Its differences between related molecules are 17% off, and 5 of the 5 that are clearly not zero have the right sign. The other methods' mean errors are PBE0-D3(BJ) 11.1% on 14, r²SCAN-D4 15.0% on 14, B2GP-PLYP-D3(BJ) 5.4% on 14, CCSD(T) 1.2% on 14.", "On 16 measured thresholds of dissociative ionisation (of halomethanes, three hydrides and three carbonyls), ωB97M-V is off by a mean of 0.25 eV (2.1%), which passes the limit of 3% that was set beforehand, as do its trends. It had no case like this one, so this counts as unchecked.", "Vertical affinities and the other thresholds have no check of their own."], "check_of_the_search": "120 of these molecules, of up to 25 atoms, were drawn at random and calculated again from other starts, with twice the search. Of 63 main-group ones, 59 kept their ionisation energies and adiabatic affinity within 0.05 eV (about 0.5% of an ionisation energy), and in 1 a value changed by over 0.2 eV or only one search found the ion. Of 57 with a transition metal, 54 kept their ionisation energies and adiabatic affinity within 0.05 eV (about 0.5% of an ionisation energy), and in none a value changed by over 0.2 eV or only one search found the ion.", "check_in_a_second_code": "Psi4 1.11 repeated ωB97M-V's single points for 56 small molecules drawn at random, from its own first guess and with no search for the electronic state. Of 99 adiabatic ionisation energies and affinities, 88 agree within 0.02 eV (about 0.2% of an ionisation energy, or 1% of an affinity), and 9 differ by over 0.1 eV. In 8 of those Psi4's total energies are the higher, as they would be if it stopped in a higher state. The median difference is 0.3 meV. ", "doubts": ["Some of these results are doubtful; see the notes after them."], "ionisation": {"vertical_ionisation_energy": {"eV": {"ωB97M-V": 8.98, "PBE0-D3(BJ)": 8.64, "r²SCAN-D4": 8.32, "B2GP-PLYP-D3(BJ)": 8.76}, "agreement": "They agree on its sign, and span 0.66 eV (7% of ωB97M-V's).", "of_which_eV": {"spin–orbit": 0.04}}, "adiabatic_ionisation_energy": {"eV": {"ωB97M-V": 8.67, "PBE0-D3(BJ)": 8.53, "r²SCAN-D4": 8.29, "B2GP-PLYP-D3(BJ)": 8.52}, "agreement": "They agree on its sign, and span 0.38 eV (4% of ωB97M-V's).", "of_which_eV": {"zero-point": 0.01, "spin–orbit": 0.05}}, "the_ion's_relaxation_from_the_neutral's_structure_in_ωB97M-V_eV": -0.33, "the_orbital_that_is_emptied_in_ωB97M-V": {"percent_on": {"Rh 4d": 85, "O 2p": 15}, "rms_radius_Å": 1.2, "without_that_electron_it_is_a": "triplet"}}, "attachment": {"vertical_electron_affinity": {"eV": {"ωB97M-V": 1.51, "PBE0-D3(BJ)": 1.41, "r²SCAN-D4": 1.44, "B2GP-PLYP-D3(BJ)": 1.66}, "agreement": "They agree on its sign, and span 0.25 eV (17% of ωB97M-V's).", "of_which_eV": {"spin–orbit": -0.07}}, "adiabatic_electron_affinity": {"eV": {"ωB97M-V": 1.69, "PBE0-D3(BJ)": 1.51, "r²SCAN-D4": 1.49, "B2GP-PLYP-D3(BJ)": 1.74}, "agreement": "They agree on its sign, and span 0.25 eV (15% of ωB97M-V's).", "of_which_eV": {"zero-point": 0.04, "spin–orbit": -0.06}}, "anion's_vertical_detachment_energy": {"eV": {"ωB97M-V": 1.83, "PBE0-D3(BJ)": 1.67, "r²SCAN-D4": 1.64, "B2GP-PLYP-D3(BJ)": 1.92}, "agreement": "They agree on its sign, and span 0.28 eV (15% of ωB97M-V's).", "of_which_eV": {"spin–orbit": -0.05}}, "the_ion's_relaxation_from_the_neutral's_structure_in_ωB97M-V_eV": -0.12, "the_extra_electron's_orbital_in_the_relaxed_anion_in_ωB97M-V": {"percent_on": {"Rh 4d": 80, "Rh 5s": 16}, "rms_radius_Å": 1.3, "without_that_electron_it_is_a": "doublet"}}, "breaking": {"a_threshold_is": "The least energy that an electron has to bring, for two parts at rest in their lowest forms. An ion can appear later than that, since no barrier or rate of breaking is calculated, and attachment happens only at the molecule's resonances, which aren't calculated either. A negative threshold means that the step gives out energy. To break a bond into neutrals or an ion pair, an electron usually has to excite the molecule first, which can take several eV more than the energy given. Only the breaks that are listed were calculated, and another, such as one within a ligand or the loss of H2 or HX, may need less.", "breaks": [{"parts": [{"species": "Rh(OAc)", "name": "(acetato)rhodium", "spins": {"Rh(OAc)": "triplet", "Rh(OAc)⁺": "doublet", "Rh(OAc)⁻": "quartet"}, "in_ωB97M-V_eV": {"adiabatic ionisation energy": 7.9, "adiabatic electron affinity": 0.8}}, {"species": "OAc", "name": "the neutral radical of the acetato ligand", "spins": {"OAc": "doublet", "OAc⁺": "singlet", "OAc⁻": "singlet"}, "in_ωB97M-V_eV": {"adiabatic ionisation energy, to OAc⁺ (rearranged)": 7.61, "adiabatic electron affinity": 3.23}, "notes": ["OAc⁺ has 1 stretched or broken C–C bond (2.47 Å) and 1 new C–O contact at a bonding distance (1.56 Å).", "In the search's def2-SVP, the lowest form with the neutral's bonds is a triplet 3.3 eV higher, which may not be a minimum."]}], "thresholds": [{"bond dissociation energy at 0 K": "Rh(OAc)2 → Rh(OAc) + OAc", "eV": {"ωB97M-V": 4.05, "PBE0-D3(BJ)": 3.91, "r²SCAN-D4": 4.01, "B2GP-PLYP-D3(BJ)": 3.97}, "agreement": "They agree on its sign, and span 0.14 eV (3% of ωB97M-V's).", "of_which_eV": {"zero-point": -0.16, "spin–orbit": 0.03}}, {"dissociative ionisation": "e⁻ + Rh(OAc)2 → Rh(OAc)⁺ + OAc + 2 e⁻", "eV": {"ωB97M-V": 11.94, "PBE0-D3(BJ)": 11.75, "r²SCAN-D4": 11.72, "B2GP-PLYP-D3(BJ)": 11.89}, "agreement": "They agree on its sign, and span 0.22 eV (2% of ωB97M-V's).", "of_which_eV": {"zero-point": -0.15, "spin–orbit": 0.03}, "dissociation_energy_of_Rh(OAc)2⁺_into_these_in_ωB97M-V_eV": 3.28}, {"dissociative ionisation": "e⁻ + Rh(OAc)2 → Rh(OAc) + OAc⁺ (rearranged) + 2 e⁻", "eV": {"ωB97M-V": 11.65, "PBE0-D3(BJ)": 11.79, "r²SCAN-D4": 12.03, "B2GP-PLYP-D3(BJ)": 11.59}, "agreement": "They agree on its sign, and span 0.44 eV (4% of ωB97M-V's).", "of_which_eV": {"zero-point": -0.07, "spin–orbit": 0.03}, "dissociation_energy_of_Rh(OAc)2⁺_into_these_in_ωB97M-V_eV": 2.99}, {"dissociative attachment": "e⁻ + Rh(OAc)2 → Rh(OAc)⁻ + OAc", "eV": {"ωB97M-V": 3.24, "PBE0-D3(BJ)": 2.94, "r²SCAN-D4": 2.95, "B2GP-PLYP-D3(BJ)": 2.99}, "agreement": "They agree on its sign, and span 0.30 eV (9% of ωB97M-V's).", "of_which_eV": {"zero-point": -0.17, "spin–orbit": 0.03}, "dissociation_energy_of_Rh(OAc)2⁻_into_these_in_ωB97M-V_eV": 4.94}, {"dissociative attachment": "e⁻ + Rh(OAc)2 → Rh(OAc) + OAc⁻", "eV": {"ωB97M-V": 0.82, "PBE0-D3(BJ)": 0.9, "r²SCAN-D4": 1.15, "B2GP-PLYP-D3(BJ)": 0.8}, "agreement": "They agree on its sign, and span 0.35 eV (43% of ωB97M-V's).", "of_which_eV": {"zero-point": -0.13, "spin–orbit": 0.03}, "dissociation_energy_of_Rh(OAc)2⁻_into_these_in_ωB97M-V_eV": 2.51}, {"ion pair": "e⁻ + Rh(OAc)2 → Rh(OAc)⁺ + OAc⁻ + e⁻", "eV": {"ωB97M-V": 8.71, "PBE0-D3(BJ)": 8.73, "r²SCAN-D4": 8.85, "B2GP-PLYP-D3(BJ)": 8.72}, "agreement": "They agree on its sign, and span 0.14 eV (2% of ωB97M-V's).", "of_which_eV": {"zero-point": -0.12, "spin–orbit": 0.03}}]}], "notes": ["In ωB97M-V the lowest dissociative ionisation here is e⁻ + Rh(OAc)2 → Rh(OAc) + OAc⁺ (rearranged) + 2 e⁻, at 11.65 eV. Another is lower in PBE0-D3(BJ) and r²SCAN-D4.", "Of the thresholds given, the lowest whose ion keeps its own bonds is e⁻ + Rh(OAc)2 → Rh(OAc)⁺ + OAc + 2 e⁻, at 11.94 eV.", "In ωB97M-V the lowest dissociative attachment here is e⁻ + Rh(OAc)2 → Rh(OAc) + OAc⁻, at 0.82 eV. It's the lowest in the other methods too."]}, "structures": [{"species": "Rh(OAc)2", "spin": "doublet", "⟨S²⟩_in_ωB97M-V": 0.75, "in_ωB97X-D3(BJ)": {"parts": [{"part": "Rh", "count": 1, "Hirshfeld_charge_e": 0.52, "Hirshfeld_spin": 0.97}, {"part": "OAc", "count": 2, "distances_Å": {"Rh–O": [2.071, 2.072]}, "Hirshfeld_charge_e": -0.26, "Hirshfeld_spin": 0.01}], "angles_degrees": {"O–Rh–O": [63, 117, 180]}, "zero_point_energy_eV": 2.838, "atoms_Å": "Rh 0.000 0.000 0.000; O 0.314 1.982 0.515; C -0.571 1.891 1.427; C -0.894 3.042 2.329; O -1.145 0.760 1.550; H -0.720 3.993 1.808; H -0.226 2.997 3.203; H -1.932 2.969 2.680; O -0.318 -1.980 -0.519; C 0.571 -1.891 -1.427; C 0.897 -3.041 -2.330; O 1.150 -0.762 -1.545; H 0.648 -3.992 -1.840; H 0.290 -2.947 -3.244; H 1.957 -3.009 -2.615"}}, {"species": "Rh(OAc)2⁺", "spin": "singlet", "spins_relaxed": ["singlet", "triplet", "quintet"], "electronic_energies_of_other_low_spins_over_this_one_eV": {"triplet": {"ωB97M-V": 0.07, "PBE0-D3(BJ)": -0.11, "r²SCAN-D4": -0.13, "B2GP-PLYP-D3(BJ)": 0.05}}, "starts_relaxed": {"by the learned potential": 48, "by DFT": 5}, "in_ωB97X-D3(BJ)": {"parts": [{"part": "Rh", "count": 1, "Hirshfeld_charge_e": 0.8}, {"part": "OAc", "count": 2, "distances_Å": {"Rh–O": [1.928, 2.021]}, "Hirshfeld_charge_e": 0.1}], "angles_degrees": {"O–Rh–O": [65, 93, 106, 169]}, "zero_point_energy_eV": 2.845, "atoms_Å": "Rh 0.000 0.000 0.000; O -0.887 1.050 1.353; C -0.680 0.153 2.276; C -1.109 0.349 3.676; O -0.061 -0.862 1.827; H -1.281 -0.625 4.153; H -2.005 0.984 3.715; H -0.290 0.865 4.206; O 0.159 1.188 -1.627; C 1.242 1.665 -1.163; C 2.056 2.720 -1.798; O 1.563 1.130 -0.018; H 3.112 2.612 -1.515; H 1.924 2.687 -2.888; H 1.690 3.692 -1.427"}}, {"species": "Rh(OAc)2⁻", "spin": "singlet", "spins_relaxed": ["singlet", "triplet"], "electronic_energies_of_other_low_spins_over_this_one_eV": {"triplet": {"ωB97M-V": 0.32, "PBE0-D3(BJ)": 0.23, "r²SCAN-D4": 0.31, "B2GP-PLYP-D3(BJ)": 0.29}}, "starts_relaxed": {"by the learned potential": 44, "by DFT": 5}, "in_ωB97X-D3(BJ)": {"parts": [{"part": "Rh", "count": 1, "Hirshfeld_charge_e": 0.03}, {"part": "OAc", "count": 2, "distances_Å": {"Rh–O": [2.146, 2.147]}, "Hirshfeld_charge_e": -0.51}], "angles_degrees": {"O–Rh–O": [61, 119, 180]}, "zero_point_energy_eV": 2.794, "atoms_Å": "Rh 0.000 0.000 0.000; O 0.315 2.046 0.567; C -0.583 1.925 1.448; C -0.905 3.087 2.369; O -1.193 0.826 1.582; H -0.665 4.042 1.880; H -0.290 2.999 3.280; H -1.963 3.059 2.665; O -0.313 -2.047 -0.564; C 0.583 -1.925 -1.448; C 0.902 -3.087 -2.369; O 1.192 -0.826 -1.583; H 0.684 -4.043 -1.871; H 0.268 -3.012 -3.268; H 1.955 -3.048 -2.686"}}], "notes_on_the_results": {"doubts": ["The methods disagree on the spin of Rh(OAc)2⁺: the triplet is lower in PBE0-D3(BJ) and r²SCAN-D4, by up to 0.13 eV. The relaxed Rh(OAc)2⁺ is taken as the singlet in every method.", "The doublet of Rh(OAc)⁻ lies too close to its quartet to be sure of its spin."]}, "run_times": ["ωB97X-D3(BJ) relaxations of a neutral species, with its vibrations, and its single points in four functionals and with spin–orbit coupling, and its ions at that structure, its Hartree–Fock orbitals and its dipole in small fields, in PySCF (15 atoms): 1,987 s on 8 vCPUs (Intel Xeon).", "search over the ions' shapes, conformers and spins, with the learned potential OrbMol-v2, 3 runs (7 to 15 atoms): 27 to 134 s each on 4 vCPUs (AMD EPYC, Intel Xeon).", "ωB97X-D3(BJ) relaxations of a cation, with its vibrations, and its single points in four functionals and with spin–orbit coupling, in PySCF (15 atoms): 1,712 s on 8 vCPUs (AMD EPYC).", "ωB97X-D3(BJ) relaxations of an anion, with its vibrations, and its single points in four functionals and with spin–orbit coupling, in PySCF (15 atoms): 2,755 s on 8 vCPUs (AMD EPYC).", "search over shapes, conformers and spins, with the learned potential OrbMol-v2 (8 atoms): 32 s on 4 vCPUs (AMD EPYC).", "ωB97X-D3(BJ) relaxations of a neutral species, with its vibrations, and its single points in four functionals and with spin–orbit coupling, and its ions at that structure, its Hartree–Fock orbitals and its dipole in small fields, in PySCF, 2 runs (7 to 8 atoms): 346 to 2,752 s each on 4 vCPUs (AMD EPYC).", "ωB97X-D3(BJ) relaxations of a cation, with its vibrations, and its single points in four functionals and with spin–orbit coupling, in PySCF, 2 runs (7 to 8 atoms): 206 to 1,405 s each on 4 vCPUs (AMD EPYC).", "ωB97X-D3(BJ) relaxations of an anion, with its vibrations, and its single points in four functionals and with spin–orbit coupling, in PySCF, 2 runs (7 to 8 atoms): 265 to 2,580 s each on 4 vCPUs (AMD EPYC)."]}